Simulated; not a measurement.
{"series": "Exchange of hydroxide, oxide or water for C₂H₅NO₂, to give M(IV) with 1 × glycinate, at a net charge of 0", "what_changes": "the element M", "about": "These values are gathered from the members' own records, and the series may have further members that aren't given here. A pair of members is compared in the methods that have both. The methods disagree on it if two put it in opposite orders, each by more than any stated margin, and it's otherwise too close to tell if one is within that margin. Signs are counted likewise. A percentage is null where the mean size is within the margin. Agreement between methods doesn't show that they're right.", "quantities": [{"quantity": "log₁₀ K of exchange, with 12 outer waters", "methods_and_checks": ["Single points in def2-TZVPD and SMD water, with any CCSD(T) in a local approximation (DLPNO) and near its basis limit, on B3LYP-D4's structures and vibrations of the lowest forms that a learned potential proposed, at 25 °C. Any CCSD(T) has ωB97M-V's outer waters. All methods share their arrangements, which scatter by about 6 kJ/mol a solute, so small differences between members may be chance. We found too few measured constants of this sort to check it. As a rough guide, this is the check of our binding constants. Against 553 binding constants that were measured, or follow from measured constants, ωB97M-V's values with 12 outer waters were 2.5 powers of ten off on average (50% of their mean size), with a mean error of +1.8.", {"for": ["Ti"], "about": "The local approximation can err more for a metal's oxo ions than for other species. On seven such reactions it was within 0.04 eV of canonical CCSD(T) for four, and off by 1.0, 2.2 and 2.3 powers of ten for the rest, the last being for HMnO₄'s pKa with no outer waters, which it puts at −2.0 against the canonical −4.3 (about 50% off)."}], "agreement": {"margin": 0.5, "all methods": {"on_each_pair's_order": {"agree": 39, "disagree": 2, "too_close_to_tell": 4}}, "PBE0-D3(BJ) against ωB97M-V": {"on_each_pair's_order": {"agree": 39, "disagree": 1, "too_close_to_tell": 5}, "mean_difference": -0.3, "mean_absolute_difference_as_percent_of_the_mean_size": 17.9}, "r²SCAN-D4 against ωB97M-V": {"on_each_pair's_order": {"agree": 41, "disagree": 0, "too_close_to_tell": 4}, "mean_difference": -1.32, "mean_absolute_difference_as_percent_of_the_mean_size": 29.3}, "CCSD(T) against ωB97M-V": {"on_each_pair's_order": {"agree": 19, "disagree": 0, "too_close_to_tell": 2}, "mean_difference": -0.0143, "mean_absolute_difference_as_percent_of_the_mean_size": 20.3}}}, {"quantity": "log₁₀ K of exchange, with no outer waters", "methods_and_checks": ["Single points in def2-TZVPD and SMD water, with any CCSD(T) in a local approximation (DLPNO) and near its basis limit, on B3LYP-D4's structures and vibrations of the lowest forms that a learned potential proposed, at 25 °C. Each species' form was chosen by ωB97M-V, allowing for outer waters, and so needn't be its lowest without them, or in another method. We found too few measured constants of this sort to check it. As a rough guide, this is the check of our binding constants. Against 553 binding constants that were measured, or follow from measured constants, ωB97M-V's values with no outer waters were 9.3 powers of ten off on average (185% of their mean size), with a mean error of +9.3.", {"for": ["Ti"], "about": "The local approximation can err more for a metal's oxo ions than for other species. On seven such reactions it was within 0.04 eV of canonical CCSD(T) for four, and off by 1.0, 2.2 and 2.3 powers of ten for the rest, the last being for HMnO₄'s pKa with no outer waters, which it puts at −2.0 against the canonical −4.3 (about 50% off)."}], "agreement": {"margin": 0.5, "all methods": {"on_each_pair's_order": {"agree": 41, "disagree": 0, "too_close_to_tell": 4}}, "PBE0-D3(BJ) against ωB97M-V": {"on_each_pair's_order": {"agree": 42, "disagree": 0, "too_close_to_tell": 3}, "mean_difference": 0.25, "mean_absolute_difference_as_percent_of_the_mean_size": 7.1}, "r²SCAN-D4 against ωB97M-V": {"on_each_pair's_order": {"agree": 42, "disagree": 0, "too_close_to_tell": 3}, "mean_difference": -0.64, "mean_absolute_difference_as_percent_of_the_mean_size": 10.1}, "LC-ωPBE-D3(BJ) against ωB97M-V": {"on_each_pair's_order": {"agree": 42, "disagree": 0, "too_close_to_tell": 3}, "mean_difference": 0.58, "mean_absolute_difference_as_percent_of_the_mean_size": 10.9}, "CCSD(T) against ωB97M-V": {"on_each_pair's_order": {"agree": 26, "disagree": 0, "too_close_to_tell": 2}, "mean_difference": -0.0625, "mean_absolute_difference_as_percent_of_the_mean_size": 13.8}}}, {"quantity": "the product's shortest bond from the centre to that ligand, in Å", "methods_and_checks": ["B3LYP-D4 in C-PCM water, with no outer waters. Each species' form was chosen by ωB97M-V, allowing for outer waters, and so needn't be its lowest without them, or in another method."]}]}